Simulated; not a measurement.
{"formula": "Nb4Co5Bi5", "space_group": "I-4", "property": "elastic stiffness", "method": {"name": "r²SCAN, from the stresses under strains of about 1% with the atoms relaxed, at 0 K", "program": "dft", "known_error": "In our tests of r²SCAN on semiconductors and insulators without moments, the bulk modulus was typically 6% from the measured one (167 crystals), and the shear modulus 4%, mostly too high (57)."}, "notes": ["The constants are the independent ones, in Voigt's notation, with x along a and y in the plane of a and b.", "The first three moduli are a polycrystal's, as Hill's means of Reuss's and Voigt's bounds, and they give the sound speeds and the Debye temperature. The hydrostatic bulk modulus is a single crystal's, in the limit of zero pressure. The minimum conductivity is Cahill's estimate of what vibrations alone would carry in the same solid fully disordered, at high temperature, and isn't the crystal's.", "An elastically stable crystal can still have unstable vibrations.", "The values leave out spin–orbit coupling.", "The remaining notes are on the crystal's structure and ground state.", "r²SCAN puts the magnetic metals Cr, Fe and Co too low in energy beside many of their compounds, so one that has been made can seem unstable, most of all where that element is among its competing phases."], "caution": "The crystal's structure or ground state is in some doubt; see the notes after the results.", "structure": {"cell": {"a": 9.466, "c": 6.047}, "sites": [["Nb", "8g", 0.0947, 0.198, 0.2582], ["Co", "2a", 0, 0, 0], ["Co", "8g", 0.1074, 0.7162, 0.4715], ["Bi", "2c", 0, 0.5, 0.25], ["Bi", "8g", 0.0888, 0.2226, 0.7603]], "relaxed_in": "r²SCAN", "starting_structure": "a calculated one from the Open Quantum Materials Database"}, "values": {"bulk_modulus_GPa": 135, "shear_modulus_GPa": 67.3, "young_modulus_GPa": 173, "poisson_ratio": 0.29, "elastically_stable": true, "elastic_constants_GPa": {"C11": 231, "C12": 89.6, "C13": 83.0, "C33": 247, "C44": 61.6, "C66": 64.3, "C16": 5.8}, "density_g_per_cm3": 10.5, "hydrostatic_bulk_modulus_GPa": 135, "bulk_modulus_bounds_GPa": [135, 135], "shear_modulus_bounds_GPa": [66.8, 67.7], "universal_anisotropy_index": 0.06, "bulk_over_shear_modulus": 2.01, "young_moduli_along_x_y_z_GPa": [183, 183, 204], "linear_compressibilities_along_x_y_z_per_TPa": [2.51, 2.51, 2.36], "longitudinal_sound_speed_km_per_s": 4.63, "transverse_sound_speed_km_per_s": 2.53, "mean_sound_speed_km_per_s": 2.82, "debye_temperature_K": 313, "minimum_lattice_thermal_conductivity_W_per_m_K": 0.75}, "ground_state": {"method": "r²SCAN", "program": "dft", "energy_above_hull_meV_per_atom": 67, "magnetic_order": "none"}, "notes_on_the_results": {"notes": ["The remaining notes are on the crystal's structure and ground state.", "Spin–orbit coupling narrows the gap in r²SCAN little, if at all. In our tests on such compounds of Pb, Bi or Po, that gap was typically 20 to 30% narrower than HSE06's, which may itself be too wide."]}, "run_times": {"this_property": ["r²SCAN relaxation in a fixed cell for the elastic constants, 5 runs (14 atoms, 81 k-points): from 12 s (2 steps) to 46 s (4 steps) on 16 vCPUs (AMD EPYC), summing to 2.5 min."]}}